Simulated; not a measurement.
{"formula": "BaCaGe", "space_group": "Pnma", "property": "electronic permittivity and Born charges", "method": {"name": "HSE06 perturbation theory, with the ions held, on the structure from r²SCAN", "program": "dft", "known_error": "In our tests of HSE06 on 19 crystals without moments, the electronic permittivity was typically 2% from the measured one, and at worst 35% too low."}, "notes": ["The structure's stability wasn't tested in HSE06."], "caution": "Some of these results are doubtful; see the notes after them.", "structure": {"cell": {"a": 8.599, "b": 5.093, "c": 9.133}, "sites": [["Ba", "4c", 0.0276, 0.25, 0.1766], ["Ca", "4c", 0.1417, 0.25, 0.5759], ["Ge", "4c", 0.2825, 0.25, 0.8931]], "relaxed_in": "r²SCAN", "starting_structure": "a calculated one from the Materials Project"}, "values": {"electronic_permittivity": null, "refractive_index": null, "principal_refractive_indices": null, "birefringence": null, "reflectance_below_the_gap": null, "electronic_polarisability_Å3_per_formula_unit": null, "electronic_permittivity_tensor": null, "born_charges_e": null}, "ground_state": {"method": "r²SCAN", "program": "dft", "energy_above_hull_meV_per_atom": 0, "magnetic_order": "none"}, "notes_on_the_results": {"notes": ["The numbers that follow are only as calculated, and are too unsure to count as results. The response to a field didn't converge with the k-points of our usual mesh, and no finer one was run.", "Electronic permittivity ε∞, with the ions held: 12.00 along a, 12.55 along b and 12.44 along c, with a mean of 12.33. Well below the gap and above the vibrations, the mean gives a refractive index of 3.511, and the birefringence is 0.078.", "Born charges in e, as means over directions: Ba +2.40 (principal values +2.14, +2.50 and +2.56), Ca +1.60, Ge −4.01.", "Where the gap without exact exchange is narrow or closed, as it is here, HSE06's electronic permittivity can be far off.", "The remaining notes are on the crystal's structure and ground state.", "In r²SCAN, a gap as narrow as this crystal's is often half the real one, or less."]}, "run_times": {"this_property": ["HSE06 single point (12 atoms, 24 k-points): 26 s on 16 vCPUs (AMD EPYC).", "HSE06 DFPT permittivity and Born charges with their ground state (12 atoms, 24 k-points): 18 min on 32 vCPUs (AMD EPYC).", "Together these used 9.5 vCPU-hours."]}}